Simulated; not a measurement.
{"formula": "LaCuZnGe2", "space_group": "I-4m2", "property": "Bader charges", "method": {"name": "r²SCAN, with Bader's analysis of the density", "program": "our DFT code", "known_error": "In our tests on over 100 crystals, our DFT code's and VASP's mean charges of an element differed by 0.01 e in the median, and by about 0.3 e at most, in perchlorates, where our DFT code's match a calculation with all the electrons."}, "notes": ["A Bader charge is not an oxidation state: in a salt it's usually smaller, and in an alloy it also counts how the atoms share the space.", "Our own script averages the atoms' charges, and gives any maximum of the density on a bond between two like atoms of a non-metal or metalloid to those atoms.", "Electrons between the atoms, as in an electride, count as an atom's unless the density has a maximum there."], "values": {"mean_charges_e": {"La": 1.5, "Cu": -0.17, "Zn": 0.12, "Ge": -0.73}, "mean_basin_volumes_Å3": {"La": 22.1, "Cu": 15.2, "Zn": 14.8, "Ge": 21.0}}, "structure": {"cell": {"a": 4.273, "c": 10.296}, "sites": [["La", "2a", 0, 0, 0], ["Cu", "2c", 0, 0.5, 0.25], ["Zn", "2d", 0, 0.5, 0.75], ["Ge", "4e", 0, 0, 0.3779]], "relaxed_in": "r²SCAN", "starting_structure": "a calculated one from the Alexandria database"}, "ground_state": {"method": "r²SCAN", "program": "our DFT code", "energy_above_hull_meV_per_atom": 13, "magnetic_order": "none"}, "run_times": {"this_property": ["Our DFT code, r²SCAN single point with Bader charges (5 atoms, 972 k-points): 26 s on 4 vCPUs (AMD EPYC)."]}}